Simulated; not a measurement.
{"formula": "Nb5Sn", "space_group": "Cmmm", "property": "plasma frequency and Fermi velocity", "method": {"name": "r²SCAN", "program": "The DFT code and BoltzTraP2 26.3.1", "known_error": "In our tests on 28 metals, its plasma frequencies missed the measured ones by 13% in the median and were mostly too high, most of all in the magnets Fe and FeSn, at 1.7 and 2.6 times the measured."}, "notes": ["BoltzTraP2 interpolated the bands from 774 irreducible k-points. The sums over the Fermi surface are at 300 K, without spin–orbit coupling. The plasma frequency is Drude's, unscreened. All electrons are taken to have one mean free path λ, which isn't calculated. Correlations that make electrons heavier are left out."], "structure": {"cell": {"a": 4.625, "b": 13.806, "c": 3.48}, "sites": [["Nb", "2a", 0, 0, 0], ["Nb", "4i", 0, 0.3248, 0], ["Nb", "4j", 0, 0.1614, 0.5], ["Sn", "2c", 0.5, 0, 0.5]], "relaxed_in": "r²SCAN", "starting_structure": "a calculated one from the Alexandria database"}, "values": {"plasma_frequency_eV": 3.79, "rms_fermi_velocity_1e5_m_per_s": 3.45, "resistivity_times_mean_free_path_1e-16_ohm_m2": 13.3, "lowest_plasma_frequency_eV": 3.3, "highest_plasma_frequency_eV": 4.49, "resistivity_times_mean_free_path_along_best_axis_1e-16_ohm_m2": 9.88, "resistivity_times_mean_free_path_along_worst_axis_1e-16_ohm_m2": 17.2}, "ground_state": {"method": "r²SCAN", "program": "dft", "energy_above_hull_meV_per_atom": 28, "magnetic_order": "none"}, "notes_on_the_results": {"notes": ["The plasma frequency is 4.49 eV along c, 3.47 along b and 3.30 along a, with a root mean square of 3.79.", "The resistivity times λ is 9.88 × 10⁻¹⁶ Ω m² along c, 14.9 along b and 17.2 along a, with a harmonic mean of 13.3."]}, "run_times": {"this_property": ["r²SCAN single point with band energies (6 atoms, 384 k-points, bands at 126 k-points): 12 s on 4 vCPUs (AMD EPYC).", "r²SCAN single point with band energies, 4 runs (6 atoms, 384 k-points): from 6 s (bands at 312 k-points) to 12 s (bands at 774 k-points) on 16 vCPUs (AMD EPYC), summing to 34 s.", "BoltzTraP2, band interpolation and Boltzmann transport, 3 runs (6 atoms, 7 bands): from 3 s (126 irreducible k-points) to 5 s (774 irreducible k-points) on 4 vCPUs (Intel Xeon), summing to 12 s.", "Together these used 11 vCPU-minutes."]}}